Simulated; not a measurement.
{"series": "The ions of W(O)X3, in the gas", "what_changes": "the ligand X", "about": "These values are gathered from the members' own records, and the series may have further members that aren't given here. A pair of members is compared in the methods that have both. The methods disagree on it if two put it in opposite orders, each by more than any stated margin, and it's otherwise too close to tell if one is within that margin. Signs are counted likewise. A percentage is null where the mean size is within the margin. Agreement between methods doesn't show that they're right.", "quantities": [{"quantity": "the vertical ionisation energy, in eV", "methods_and_checks": ["Single points in PySCF, in a triple-zeta basis with diffuse functions (quadruple zeta for CCSD(T)), on ωB97X-D3(BJ) structures, with a shared spin–orbit shift and, unless the value is vertical, zero-point energy. A member may never have been made. The check that follows covers only the members that are marked as within it. On 24 measured vertical ionisation energies of transition metals' compounds (d⁰ and d¹⁰ halides and oxides, metallocenes and two carbonyls), ωB97M-V is off by a mean of 0.22 eV (2.3%), which passes the limit of 5% that was set beforehand, as do its trends."], "members": [{"member": "WOCl3 (X = Cl)", "ωB97M-V": 8.61, "PBE0-D3(BJ)": 8.44, "r²SCAN-D4": 8.21, "B2GP-PLYP-D3(BJ)": 8.19, "CCSD(T)": 8.35}, {"member": "WOBr3 (X = Br)", "ωB97M-V": 8.32, "PBE0-D3(BJ)": 8.08, "r²SCAN-D4": 7.87, "B2GP-PLYP-D3(BJ)": 7.8, "CCSD(T)": 8.0}], "agreement": {"margin": 0.05, "all methods": {"on_each_member's_sign": {"agree": 2, "disagree": 0}, "on_each_pair's_order": {"agree": 1, "disagree": 0}}, "PBE0-D3(BJ) against ωB97M-V": {"on_each_member's_sign": {"agree": 2, "disagree": 0}, "on_each_pair's_order": {"agree": 1, "disagree": 0}, "mean_difference": -0.205, "mean_absolute_difference_as_percent_of_the_mean_size": 2.4, "mean_absolute_difference_in_changes_between_members_as_percent_of_their_mean_size": 24.1}, "r²SCAN-D4 against ωB97M-V": {"on_each_member's_sign": {"agree": 2, "disagree": 0}, "on_each_pair's_order": {"agree": 1, "disagree": 0}, "mean_difference": -0.425, "mean_absolute_difference_as_percent_of_the_mean_size": 5.0, "mean_absolute_difference_in_changes_between_members_as_percent_of_their_mean_size": 17.2}, "B2GP-PLYP-D3(BJ) against ωB97M-V": {"on_each_member's_sign": {"agree": 2, "disagree": 0}, "on_each_pair's_order": {"agree": 1, "disagree": 0}, "mean_difference": -0.47, "mean_absolute_difference_as_percent_of_the_mean_size": 5.6, "mean_absolute_difference_in_changes_between_members_as_percent_of_their_mean_size": 34.5}, "CCSD(T) against ωB97M-V": {"on_each_member's_sign": {"agree": 2, "disagree": 0}, "on_each_pair's_order": {"agree": 1, "disagree": 0}, "mean_difference": -0.29, "mean_absolute_difference_as_percent_of_the_mean_size": 3.4, "mean_absolute_difference_in_changes_between_members_as_percent_of_their_mean_size": 20.7}}}, {"quantity": "the adiabatic ionisation energy, in eV", "methods_and_checks": ["Single points in PySCF, in a triple-zeta basis with diffuse functions (quadruple zeta for CCSD(T)), on ωB97X-D3(BJ) structures, with a shared spin–orbit shift and, unless the value is vertical, zero-point energy. A member may never have been made. Each ion has the lowest form that any start reached. Other isomers weren't searched for, and may lie lower. The check that follows covers only the members that are marked as within it. On 23 measured adiabatic ionisation energies of transition metals' compounds (small oxides, carbonyls, Cp compounds and three monofluorides), ωB97M-V is off by a mean of 0.22 eV (2.9%), which passes the limit of 5% that was set beforehand, as do its trends."], "members": [{"member": "WOCl3 (X = Cl)", "ωB97M-V": 8.17, "PBE0-D3(BJ)": 7.99, "r²SCAN-D4": 7.82, "B2GP-PLYP-D3(BJ)": 7.84, "CCSD(T)": 8.0}, {"member": "WOBr3 (X = Br)", "ωB97M-V": 7.96, "PBE0-D3(BJ)": 7.74, "r²SCAN-D4": 7.56, "B2GP-PLYP-D3(BJ)": 7.54, "CCSD(T)": 7.75}], "agreement": {"margin": 0.05, "all methods": {"on_each_member's_sign": {"agree": 2, "disagree": 0}, "on_each_pair's_order": {"agree": 1, "disagree": 0}}, "PBE0-D3(BJ) against ωB97M-V": {"on_each_member's_sign": {"agree": 2, "disagree": 0}, "on_each_pair's_order": {"agree": 1, "disagree": 0}, "mean_difference": -0.2, "mean_absolute_difference_as_percent_of_the_mean_size": 2.5, "mean_absolute_difference_in_changes_between_members_as_percent_of_their_mean_size": 19.0}, "r²SCAN-D4 against ωB97M-V": {"on_each_member's_sign": {"agree": 2, "disagree": 0}, "on_each_pair's_order": {"agree": 1, "disagree": 0}, "mean_difference": -0.375, "mean_absolute_difference_as_percent_of_the_mean_size": 4.6, "mean_absolute_difference_in_changes_between_members_as_percent_of_their_mean_size": 23.8}, "B2GP-PLYP-D3(BJ) against ωB97M-V": {"on_each_member's_sign": {"agree": 2, "disagree": 0}, "on_each_pair's_order": {"agree": 1, "disagree": 0}, "mean_difference": -0.375, "mean_absolute_difference_as_percent_of_the_mean_size": 4.6, "mean_absolute_difference_in_changes_between_members_as_percent_of_their_mean_size": 42.9}, "CCSD(T) against ωB97M-V": {"on_each_member's_sign": {"agree": 2, "disagree": 0}, "on_each_pair's_order": {"agree": 1, "disagree": 0}, "mean_difference": -0.19, "mean_absolute_difference_as_percent_of_the_mean_size": 2.4, "mean_absolute_difference_in_changes_between_members_as_percent_of_their_mean_size": 19.0}}}, {"quantity": "the adiabatic electron affinity, in eV", "methods_and_checks": ["Single points in PySCF, in a triple-zeta basis with diffuse functions (quadruple zeta for CCSD(T)), on ωB97X-D3(BJ) structures, with a shared spin–orbit shift and, unless the value is vertical, zero-point energy. A member may never have been made. Each ion has the lowest form that any start reached. Other isomers weren't searched for, and may lie lower. The check that follows covers only the members that are marked as within it. On 36 measured adiabatic electron affinities of transition metals' compounds (mostly oxides and carbonyls, with only two halides), ωB97M-V is off by a mean of 0.20 eV (9.8%), which passes the limit of 12% that was set beforehand, as do its trends."], "members": [{"member": "WOCl3 (X = Cl)", "ωB97M-V": 2.52, "PBE0-D3(BJ)": 2.36, "r²SCAN-D4": 2.22, "B2GP-PLYP-D3(BJ)": 2.27, "CCSD(T)": 2.42}, {"member": "WOBr3 (X = Br)", "ωB97M-V": 2.7, "PBE0-D3(BJ)": 2.49, "r²SCAN-D4": 2.31, "B2GP-PLYP-D3(BJ)": 2.36, "CCSD(T)": 2.55}], "agreement": {"margin": 0.05, "all methods": {"on_each_member's_sign": {"agree": 2, "disagree": 0}, "on_each_pair's_order": {"agree": 1, "disagree": 0}}, "PBE0-D3(BJ) against ωB97M-V": {"on_each_member's_sign": {"agree": 2, "disagree": 0}, "on_each_pair's_order": {"agree": 1, "disagree": 0}, "mean_difference": -0.185, "mean_absolute_difference_as_percent_of_the_mean_size": 7.1, "mean_absolute_difference_in_changes_between_members_as_percent_of_their_mean_size": 27.8}, "r²SCAN-D4 against ωB97M-V": {"on_each_member's_sign": {"agree": 2, "disagree": 0}, "on_each_pair's_order": {"agree": 1, "disagree": 0}, "mean_difference": -0.345, "mean_absolute_difference_as_percent_of_the_mean_size": 13.2, "mean_absolute_difference_in_changes_between_members_as_percent_of_their_mean_size": 50.0}, "B2GP-PLYP-D3(BJ) against ωB97M-V": {"on_each_member's_sign": {"agree": 2, "disagree": 0}, "on_each_pair's_order": {"agree": 1, "disagree": 0}, "mean_difference": -0.295, "mean_absolute_difference_as_percent_of_the_mean_size": 11.3, "mean_absolute_difference_in_changes_between_members_as_percent_of_their_mean_size": 50.0}, "CCSD(T) against ωB97M-V": {"on_each_member's_sign": {"agree": 2, "disagree": 0}, "on_each_pair's_order": {"agree": 1, "disagree": 0}, "mean_difference": -0.125, "mean_absolute_difference_as_percent_of_the_mean_size": 4.8, "mean_absolute_difference_in_changes_between_members_as_percent_of_their_mean_size": 27.8}}}, {"quantity": "the peak of the total cross section for ionisation by electrons, in Å²", "methods_and_checks": ["The binary-encounter-Bethe (BEB) model, on PySCF's Hartree–Fock orbitals with its threshold moved to DFT's ionisation energy, or on G₀W₀'s levels from ωB97X-D3(BJ). Both have core potentials beyond Ne. On 1 measured peak cross section of a transition metal's compound, BEB on Hartree–Fock's levels is off by 0.30 Å² (2.0%), but that is too few to judge."], "members": [{"member": "WOCl3 (X = Cl)", "BEB on Hartree–Fock's levels": 13.6, "BEB on G₀W₀'s levels": 15.8}, {"member": "WOBr3 (X = Br)", "BEB on Hartree–Fock's levels": 16.0, "BEB on G₀W₀'s levels": 18.5}], "agreement": {"BEB on G₀W₀'s levels against BEB on Hartree–Fock's levels": {"on_each_member's_sign": {"agree": 2, "disagree": 0}, "on_each_pair's_order": {"agree": 1, "disagree": 0}, "mean_difference": 2.35, "mean_absolute_difference_as_percent_of_the_mean_size": 15.9, "mean_absolute_difference_in_changes_between_members_as_percent_of_their_mean_size": 12.5}}}, {"quantity": "the mean static electronic polarisability, in Å³", "methods_and_checks": ["ωB97M-V without its VV10 term, in PySCF, with all electrons in x2c-TZVPPall and diffuse functions. The polarisability is the electronic part alone, from the dipole in small static fields. The check that follows covers only the members that are marked as within it. On 16 measured polarisabilities (of hydrides, halides, three metallocenes and OsO4), ωB97M-V is off by a mean of 0.31 Å³ (3.6%), which passes the limit of 6% that was set beforehand, as do its trends."], "members": [{"member": "WOCl3 (X = Cl)", "ωB97M-V": 12.7}, {"member": "WOBr3 (X = Br)", "ωB97M-V": 16.2}]}]}